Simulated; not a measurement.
{"formula": "RbCeCuSe3", "space_group": "Cmcm", "property": "magnetic ground state among collinear orders", "method": {"name": "r²SCAN+rVV10", "program": "dft", "known_error": "On compounds of Ce, Yb and the actinides in our tests, it told rightly whether a magnet has a net moment or is an antiferromagnet in 29 of 41, and gave moments to 30 of 43 that have no magnetic order. Its competing phases and elements may have used any of our builds. Put on one zero, their energies agreed within 0.13 meV per atom in nine of ten, but about one magnetic run in fifty ended in another state."}, "notes": ["r²SCAN leaves the 4f electron of trivalent Ce at the Fermi level, which can make an insulator a metal. A partly filled 4f shell has several states in r²SCAN, and a calculation can end in one that is up to 0.1 eV per atom above the lowest.", "r²SCAN+rVV10 puts Cu's and Ag's filled d levels too high, so such a compound's gap is typically 0.6 to 1.1 eV too narrow, and can close."], "caution": "Some of these results are doubtful; see the notes after them.", "values": {"magnetic_order": "none", "kind_of_order_is_decided_in_this_method": true, "net_moment_μB_per_formula_unit": 0.0}, "structure": {"cell": {"a": 4.15, "b": 14.789, "c": 10.767}, "sites": [["Rb", "4c", 0, 0.2571, 0.25], ["Ce", "4a", 0, 0, 0], ["Cu", "4c", 0, 0.5346, 0.25], ["Se", "4c", 0, 0.9398, 0.25], ["Se", "8f", 0, 0.3752, 0.5626]], "relaxed_in": "r²SCAN+rVV10", "starting_structure": "a calculated one from the Alexandria database"}, "ground_state": {"method": "r²SCAN+rVV10", "program": "dft", "energy_above_hull_meV_per_atom": 0}, "notes_on_the_results": {"notes": ["No moments survive from a start with parallel spins.", "Its Ce comes out tetravalent, with no moment, which is doubtful in a compound without N, O, F or Cl: in our tests Ce was trivalent in all 30 such compounds that had a gap and a measured structure, though most of their formulas ask for that. So the real crystal, if it exists, may have moments on Ce, and then a narrower gap or none, whatever the method's usual error."]}}